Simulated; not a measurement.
{"material": "amorphous Ta₂O₅ on monolayer MoTe₂", "family": "amorphous insulators on monolayer channels", "design": {"channel": "MoTe2", "host": "Ta", "guest": null, "share": 0.1, "nitrogen": 0}, "what": "one periodic stack of amorphous Ta₂O₅ and monolayer MoTe₂, with two interfaces", "formula": "Mo12Ta38H8O99Te24", "method": "A stack is periodic, with one perfect trigonal prismatic sheet of 12 formula units between the two faces of a film of the insulator. The film was melted and quenched alone by the learned potential PET-MAD, with every mass set to 25 u, and four hydrogens on each face, which extra anions balance (two H₂O in an oxide). Restraints kept it within 21 Å, the anions apart, and each hydrogen on an anion near its face. That potential, with D3's dispersion, laid the sheet on the film and set the stack's height. Then r²SCAN+rVV10 relaxed its atoms for up to about eight steps at Γ, and r²SCAN at one other k-point lined up the sheet and the film's middle by the potentials at their atoms. The insulator's edges are medians over 6 cells of the glass alone, which PET-MAD quenched and r²SCAN relaxed. They are from PBE0 with 1/ε∞ of exact exchange, in one snapshot of PET-MAD's zero-point and 300 K vibrations. The sheet is cut from the 2H crystal, as r²SCAN+rVV10 relaxes that. Its edges are the free sheet's in HSE06, each moved as spin–orbit coupling moves r²SCAN's. The code is our DFT code, but for the crystal, the spin–orbit shifts and the glass's ε∞, which are VASP's.", "check_against_measurements": {"summary": "This method failed its check, against 20 barriers for holes by photoemission on MoS₂ and WS₂ of one or more layers. A change of insulator was 1.31 eV off (root mean square), where 0.5 was allowed and predicting no change gives 1.28. The values were 1.0 eV off, and the worst, one each of TiO₂ and ZnO, 2.5 eV. Three changes of channel on silica were 0.95 eV off, against 0.57. Six conduction edges by internal photoemission were from 0.4 eV too low to 1.4 eV too high. These figures are from before hydrogen was tethered to the anions in the melt. The channel's gap, which the barrier for electrons subtracts, is unchecked, as are the density, the permittivity and the bonds.", "properties": {}}, "caveats": ["The barriers rest on the dipoles of the film's faces, which the potential and the assumed amount of hydrogen set, and the standard errors leave that out. The potential feels no long-range field, and nothing keeps a film unpolarised. So a stack's barriers are for the film's middle, between faces whose own can differ by 2 eV. An insulator that is grown on a sheet may meet it quite differently, and its screening of the sheet's gap isn't included.", "A stack has a gap if r²SCAN gives it over 0.3 eV at its one k-point. The others are averaged in, and the mean is unsound if they are the majority.", "By our own rule, a cell is partly crystallised if its cations' strongest Bragg peak is over half a perfect crystal's. Glassy ones have 0.15 to 0.4 of it, and some lie between.", "The hybrid's gaps of these glasses can miss those of real films by about 2 eV either way. Silica's is 9.9 eV against a measured 8.9 (Afanas'ev and Stesmans, 2000).", "The quick quench leaves defects in some films, such as molecules of water, or silicon with under four anions."], "this_stack": {"electron_barrier_ev": 0.361, "hole_barrier_ev": 3.945, "r2scan_gap_at_one_k_point_ev": 1.123}, "mean_of_all_stacks": {"electron_barrier_ev": 0.472, "hole_barrier_ev": 3.834, "percent_with_a_gap": 100.0}, "partly_crystallised": false, "strongest_bragg_peak_of_the_cations": 0.269, "closest_pair_across_without_hydrogen": {"atoms": "Te–O", "angstrom": 3.17}, "hydrogens_on_no_anion": 0, "quench_ps": 13.8, "structure_from_learned_potential": {"lattice_angstrom": [[12.271, 0.0, 0.0], [-6.135, 10.627, 0.0], [0.0, 0.0, 27.112]], "sites_fractional": [["Mo", 0.1762, 0.6762, 0.062], ["Te", 0.839, 0.3402, 0.9974], ["Te", 0.8411, 0.3434, 0.1306], ["Mo", 0.3404, 0.0102, 0.0647], ["Te", 0.0066, 0.6748, 0.9962], ["Te", 0.0097, 0.6746, 0.1271], ["Mo", 0.1739, 0.1765, 0.0648], ["Te", 0.8391, 0.8414, 0.9972], ["Te", 0.8423, 0.8412, 0.1305], ["Mo", 0.3414, 0.51, 0.0646], ["Te", 0.0069, 0.1745, 0.9984], ["Te", 0.0066, 0.1765, 0.1308], ["Mo", 0.5097, 0.8443, 0.0647], ["Te", 0.1755, 0.5079, 0.997], ["Te", 0.1737, 0.5105, 0.1298], ["Mo", 0.5077, 0.345, 0.0665], ["Te", 0.1748, 0.0106, 0.9978], ["Te", 0.1718, 0.0076, 0.1303], ["Mo", 0.6753, 0.6758, 0.0645], ["Te", 0.342, 0.3433, 0.9988], ["Te", 0.3392, 0.3435, 0.1317], ["Mo", 0.8408, 0.0081, 0.0649], ["Te", 0.5089, 0.6777, 0.9988], ["Te", 0.5087, 0.6765, 0.1308], ["Mo", 0.6744, 0.1758, 0.065], ["Te", 0.3442, 0.8463, 0.9976], ["Te", 0.3409, 0.8422, 0.1294], ["Mo", 0.8396, 0.508, 0.063], ["Te", 0.5068, 0.1796, 0.0006], ["Te", 0.5075, 0.1757, 0.1316], ["Mo", 0.007, 0.842, 0.0627], ["Te", 0.6713, 0.5079, 0.9979], ["Te", 0.6775, 0.511, 0.1312], ["Mo", 0.0072, 0.3427, 0.0639], ["Te", 0.6753, 0.0093, 0.9986], ["Te", 0.6754, 0.0098, 0.1315], ["O", 0.2788, 0.5244, 0.3724], ["O", 0.4967, 0.7582, 0.6172], ["Ta", 0.693, 0.5509, 0.4158], ["O", 0.1578, 0.1515, 0.6621], ["Ta", 0.5777, 0.336, 0.6419], ["O", 0.6186, 0.8307, 0.2817], ["O", 0.2008, 0.607, 0.5794], ["O", 0.4247, 0.7951, 0.5271], ["O", 0.2146, 0.7693, 0.2454], ["O", 0.7067, 0.2945, 0.621], ["O", 0.9629, 0.4525, 0.6299], ["Ta", 0.0701, 0.03, 0.5424], ["O", 0.8481, 0.2453, 0.3708], ["O", 0.4295, 0.7557, 0.7165], ["Ta", 0.5353, 0.2758, 0.3772], ["O", 0.1054, 0.2008, 0.5669], ["O", 0.1492, 0.6243, 0.3274], ["Ta", 0.0754, 0.2869, 0.5128], ["O", 0.1535, 0.1739, 0.4805], ["Ta", 0.9201, 0.1465, 0.3872], ["O", 0.6338, 0.4493, 0.5826], ["O", 0.7782, 0.2116, 0.2589], ["O", 0.6182, 0.0225, 0.7134], ["O", 0.7589, 0.61, 0.8829], ["O", 0.6951, 0.7399, 0.5847], ["O", 0.1016, 0.264, 0.39], ["O", 0.6478, 0.127, 0.8162], ["O", 0.4256, 0.3501, 0.6391], ["O", 0.2238, 0.9605, 0.3226], ["O", 0.9393, 0.2106, 0.468], ["Ta", 0.5683, 0.7763, 0.5531], ["O", 0.0324, 0.0482, 0.3865], ["O", 0.8544, 0.2226, 0.7564], ["O", 0.624, 0.0485, 0.4773], ["Ta", 0.5009, 0.088, 0.4885], ["O", 0.8292, 0.474, 0.2921], ["O", 0.465, 0.824, 0.8897], ["Ta", 0.4713, 0.7351, 0.3136], ["O", 0.2135, 0.5758, 0.6829], ["O", 0.8349, 0.439, 0.5356], ["O", 0.0816, 0.0877, 0.8522], ["O", 0.3348, 0.9451, 0.4805], ["O", 0.4038, 0.5068, 0.732], ["O", 0.5446, 0.4426, 0.3687], ["Ta", 0.0733, 0.9731, 0.6701], ["Ta", 0.5243, 0.8726, 0.671], ["O", 0.4608, 0.0675, 0.5578], ["O", 0.8296, 0.9991, 0.7841], ["O", 0.9383, 0.6763, 0.2299], ["O", 0.3208, 0.6186, 0.2725], ["O", 0.8339, 0.9864, 0.2335], ["Ta", 0.5808, 0.5219, 0.7489], ["O", 0.8039, 0.6226, 0.3651], ["O", 0.3939, 0.8423, 0.3143], ["Ta", 0.774, 0.0417, 0.5053], ["O", 0.425, 0.9314, 0.6436], ["O", 0.237, 0.8564, 0.5772], ["O", 0.0061, 0.9507, 0.6016], ["Ta", 0.8495, 0.3368, 0.5814], ["O", 0.3347, 0.3776, 0.4282], ["O", 0.5212, 0.8006, 0.3819], ["O", 0.1403, 0.7109, 0.4874], ["Ta", 0.1297, 0.4744, 0.6296], ["O", 0.0665, 0.1849, 0.7653], ["O", 0.2515, 0.1037, 0.5806], ["O", 0.7818, 0.5821, 0.4767], ["O", 0.0286, 0.3662, 0.5615], ["O", 0.5616, 0.0927, 0.9091], ["O", 0.1468, 0.454, 0.7673], ["Ta", 0.3138, 0.5844, 0.7429], ["O", 0.766, 0.8364, 0.3632], ["O", 0.6288, 0.6299, 0.6881], ["O", 0.5451, 0.444, 0.4785], ["Ta", 0.8722, 0.6441, 0.2961], ["Ta", 0.5079, 0.979, 0.8529], ["O", 0.2115, 0.031, 0.4144], ["Ta", 0.3484, 0.0192, 0.6114], ["O", 0.0605, 0.9748, 0.7405], ["Ta", 0.2572, 0.746, 0.539], ["Ta", 0.9858, 0.0078, 0.7947], ["O", 0.4937, 0.3704, 0.7852], ["O", 0.6992, 0.8907, 0.6722], ["O", 0.6628, 0.8461, 0.4872], ["O", 0.4356, 0.5771, 0.8903], ["O", 0.0177, 0.8142, 0.4122], ["O", 0.7905, 0.0094, 0.4281], ["O", 0.3625, 0.6574, 0.8047], ["O", 0.6168, 0.6532, 0.4265], ["Ta", 0.1848, 0.4923, 0.3133], ["Ta", 0.6773, 0.4358, 0.5181], ["O", 0.9149, 0.0137, 0.5193], ["Ta", 0.7355, 0.7692, 0.6522], ["O", 0.3443, 0.245, 0.3635], ["O", 0.458, 0.1635, 0.6505], ["O", 0.2398, 0.408, 0.6172], ["Ta", 0.8231, 0.314, 0.3088], ["O", 0.8623, 0.0579, 0.3285], ["O", 0.237, 0.817, 0.3962], ["Ta", 0.8095, 0.894, 0.2932], ["O", 0.915, 0.8453, 0.8225], ["O", 0.7764, 0.7228, 0.2781], ["Ta", 0.7069, 0.054, 0.7719], ["O", 0.6753, 0.3821, 0.4171], ["O", 0.6319, 0.2554, 0.3309], ["O", 0.2629, 0.3804, 0.304], ["O", 0.5989, 0.2637, 0.5075], ["Ta", 0.0735, 0.9254, 0.3567], ["O", 0.0105, 0.384, 0.3007], ["O", 0.2017, 0.9427, 0.6612], ["Ta", 0.1642, 0.8603, 0.4527], ["O", 0.4769, 0.1475, 0.4245], ["Ta", 0.2291, 0.8034, 0.3287], ["Ta", 0.2663, 0.27, 0.6117], ["O", 0.3703, 0.9643, 0.8298], ["O", 0.478, 0.6095, 0.5214], ["O", 0.8976, 0.8221, 0.6746], ["O", 0.6796, 0.9536, 0.5632], ["Ta", 0.1979, 0.1829, 0.4126], ["O", 0.6801, 0.7901, 0.8687], ["O", 0.0966, 0.9188, 0.5046], ["O", 0.0428, 0.3163, 0.6744], ["Ta", 0.509, 0.7246, 0.8496], ["Ta", 0.3752, 0.4359, 0.357], ["O", 0.7433, 0.5985, 0.7748], ["O", 0.2196, 0.4308, 0.4945], ["O", 0.9808, 0.9315, 0.3018], ["O", 0.5721, 0.6312, 0.8018], ["O", 0.6245, 0.4149, 0.7009], ["Ta", 0.7517, 0.6987, 0.8343], ["O", 0.3533, 0.3384, 0.5459], ["O", 0.4923, 0.5939, 0.3284], ["Ta", 0.6622, 0.8224, 0.415], ["O", 0.8049, 0.1838, 0.548], ["Ta", 0.0257, 0.2982, 0.7413], ["Ta", 0.393, 0.4484, 0.4956], ["O", 0.5798, 0.8967, 0.8057], ["O", 0.032, 0.752, 0.3234], ["H", 0.25, 0.713, 0.2435], ["H", 0.8238, 0.06, 0.235], ["H", 0.2674, 0.8396, 0.2241], ["H", 0.977, 0.7617, 0.2183], ["H", 0.4477, 0.5073, 0.8828], ["H", 0.4825, 0.288, 0.7799], ["H", 0.0859, 0.0385, 0.879], ["H", 0.6123, 0.1804, 0.901]]}, "structure_after_r2scan": {"lattice_angstrom": [[12.271, 0.0, 0.0], [-6.135, 10.627, 0.0], [0.0, 0.0, 27.112]], "sites_fractional": [["Mo", 0.2273, 0.7357, 0.0648], ["Te", 0.8866, 0.4029, 0.9972], ["Te", 0.8866, 0.404, 0.133], ["Mo", 0.3794, 0.0638, 0.0648], ["Te", 0.0529, 0.7353, 0.0002], ["Te", 0.054, 0.7402, 0.1249], ["Mo", 0.2265, 0.2365, 0.0651], ["Te", 0.8848, 0.9029, 0.9961], ["Te", 0.8896, 0.9034, 0.1313], ["Mo", 0.3796, 0.564, 0.0658], ["Te", 0.0531, 0.237, 0.0013], ["Te", 0.0522, 0.2361, 0.1288], ["Mo", 0.5538, 0.9107, 0.0653], ["Te", 0.2206, 0.5696, 0.9972], ["Te", 0.219, 0.5699, 0.1331], ["Mo", 0.5539, 0.4117, 0.0664], ["Te", 0.2226, 0.0731, 0.996], ["Te", 0.2185, 0.0691, 0.132], ["Mo", 0.7276, 0.7363, 0.065], ["Te", 0.3877, 0.4043, 0.9989], ["Te", 0.3854, 0.4033, 0.1334], ["Mo", 0.8791, 0.0625, 0.0647], ["Te", 0.5535, 0.737, 0.0019], ["Te", 0.5548, 0.7375, 0.1293], ["Mo", 0.728, 0.2369, 0.0653], ["Te", 0.3859, 0.9025, 0.9979], ["Te", 0.3864, 0.9039, 0.1322], ["Mo", 0.8777, 0.5617, 0.0647], ["Te", 0.5548, 0.2399, 0.0027], ["Te", 0.5536, 0.2365, 0.1293], ["Mo", 0.0544, 0.913, 0.0625], ["Te", 0.7182, 0.569, 0.9974], ["Te", 0.7209, 0.571, 0.1334], ["Mo", 0.0531, 0.4108, 0.0652], ["Te", 0.7192, 0.0697, 0.9972], ["Te", 0.7208, 0.0703, 0.1327], ["O", 0.2616, 0.507, 0.3723], ["O", 0.4911, 0.7434, 0.6179], ["Ta", 0.6809, 0.5357, 0.4144], ["O", 0.1454, 0.1354, 0.6624], ["Ta", 0.5692, 0.3216, 0.6405], ["O", 0.6087, 0.8139, 0.2819], ["O", 0.1951, 0.5968, 0.5781], ["O", 0.4182, 0.783, 0.5276], ["O", 0.2083, 0.7706, 0.2438], ["O", 0.6989, 0.2796, 0.6203], ["O", 0.9555, 0.449, 0.6265], ["Ta", 0.0664, 0.0157, 0.5444], ["O", 0.8357, 0.229, 0.3737], ["O", 0.4197, 0.7398, 0.7164], ["Ta", 0.5224, 0.2573, 0.3781], ["O", 0.0953, 0.1857, 0.5685], ["O", 0.1403, 0.6126, 0.3228], ["Ta", 0.0633, 0.268, 0.5135], ["O", 0.1465, 0.1599, 0.4817], ["Ta", 0.9098, 0.1313, 0.3883], ["O", 0.6229, 0.4322, 0.5804], ["O", 0.7685, 0.1917, 0.2624], ["O", 0.6087, 0.0073, 0.7142], ["O", 0.7406, 0.5845, 0.876], ["O", 0.6885, 0.7272, 0.5833], ["O", 0.0935, 0.2472, 0.3889], ["O", 0.6345, 0.1098, 0.8175], ["O", 0.4157, 0.3334, 0.639], ["O", 0.2129, 0.947, 0.3225], ["O", 0.9305, 0.1967, 0.467], ["Ta", 0.5595, 0.7616, 0.5532], ["O", 0.0195, 0.0299, 0.3895], ["O", 0.8427, 0.2079, 0.7577], ["O", 0.6134, 0.0315, 0.4778], ["Ta", 0.4881, 0.0679, 0.4885], ["O", 0.8143, 0.4536, 0.2966], ["O", 0.4473, 0.811, 0.8863], ["Ta", 0.4613, 0.7217, 0.3139], ["O", 0.2008, 0.5645, 0.6824], ["O", 0.8243, 0.4214, 0.5338], ["O", 0.0717, 0.0802, 0.851], ["O", 0.321, 0.9202, 0.4813], ["O", 0.3902, 0.4915, 0.7308], ["O", 0.5318, 0.4241, 0.3687], ["Ta", 0.0625, 0.9569, 0.6714], ["Ta", 0.5173, 0.8579, 0.6723], ["O", 0.4449, 0.0519, 0.5574], ["O", 0.8204, 0.9862, 0.7862], ["O", 0.93, 0.6403, 0.2312], ["O", 0.3169, 0.6051, 0.2728], ["O", 0.8229, 0.9793, 0.2369], ["Ta", 0.5675, 0.5093, 0.7467], ["O", 0.7922, 0.6083, 0.3645], ["O", 0.3851, 0.8293, 0.315], ["Ta", 0.7658, 0.026, 0.5057], ["O", 0.4169, 0.9155, 0.643], ["O", 0.2257, 0.8415, 0.5773], ["O", 0.9949, 0.9319, 0.6021], ["Ta", 0.8418, 0.324, 0.5807], ["O", 0.3229, 0.3641, 0.4286], ["O", 0.5105, 0.7865, 0.3831], ["O", 0.1253, 0.693, 0.4875], ["Ta", 0.1201, 0.4652, 0.6286], ["O", 0.0497, 0.1641, 0.7592], ["O", 0.2392, 0.089, 0.5806], ["O", 0.7689, 0.5652, 0.4755], ["O", 0.0201, 0.3511, 0.5623], ["O", 0.4971, 0.0719, 0.9026], ["O", 0.1338, 0.4349, 0.766], ["Ta", 0.2998, 0.5682, 0.7433], ["O", 0.7536, 0.8193, 0.3632], ["O", 0.6149, 0.6121, 0.6848], ["O", 0.5303, 0.4243, 0.4787], ["Ta", 0.8632, 0.6264, 0.2946], ["Ta", 0.484, 0.9629, 0.8495], ["O", 0.1996, 0.0123, 0.4145], ["Ta", 0.3391, 0.0014, 0.6133], ["O", 0.0538, 0.9589, 0.7412], ["Ta", 0.2494, 0.7361, 0.5374], ["Ta", 0.9772, 0.9942, 0.7952], ["O", 0.4867, 0.3569, 0.782], ["O", 0.6914, 0.876, 0.6727], ["O", 0.6561, 0.8302, 0.488], ["O", 0.4243, 0.5671, 0.8909], ["O", 0.0031, 0.7965, 0.4126], ["O", 0.7807, 0.9927, 0.429], ["O", 0.3506, 0.6398, 0.8046], ["O", 0.6042, 0.6367, 0.427], ["Ta", 0.1751, 0.4784, 0.312], ["Ta", 0.6658, 0.4169, 0.5158], ["O", 0.9104, 0.0076, 0.5209], ["Ta", 0.7258, 0.7539, 0.6511], ["O", 0.3296, 0.2285, 0.3643], ["O", 0.4498, 0.148, 0.6503], ["O", 0.2296, 0.3947, 0.6193], ["Ta", 0.8125, 0.2966, 0.311], ["O", 0.8498, 0.0408, 0.3309], ["O", 0.2216, 0.7985, 0.3952], ["Ta", 0.7993, 0.8797, 0.293], ["O", 0.9046, 0.8306, 0.8209], ["O", 0.7746, 0.7121, 0.2765], ["Ta", 0.6958, 0.0381, 0.7738], ["O", 0.6617, 0.3651, 0.4182], ["O", 0.6184, 0.2332, 0.3334], ["O", 0.256, 0.3692, 0.3031], ["O", 0.587, 0.2438, 0.5069], ["Ta", 0.0616, 0.9092, 0.3568], ["O", 0.9998, 0.3683, 0.3031], ["O", 0.1921, 0.9281, 0.6615], ["Ta", 0.1494, 0.8399, 0.452], ["O", 0.4606, 0.1294, 0.426], ["Ta", 0.2199, 0.7913, 0.327], ["Ta", 0.2548, 0.2567, 0.613], ["O", 0.3538, 0.9339, 0.8149], ["O", 0.4659, 0.5937, 0.5218], ["O", 0.8863, 0.8072, 0.6757], ["O", 0.6697, 0.9395, 0.5635], ["Ta", 0.1859, 0.1654, 0.4133], ["O", 0.6676, 0.772, 0.8677], ["O", 0.087, 0.9046, 0.5044], ["O", 0.0235, 0.3051, 0.6718], ["Ta", 0.497, 0.7109, 0.8505], ["Ta", 0.3624, 0.4202, 0.3576], ["O", 0.7328, 0.5901, 0.77], ["O", 0.2063, 0.4122, 0.4953], ["O", 0.9723, 0.9229, 0.3032], ["O", 0.5616, 0.6201, 0.7989], ["O", 0.6177, 0.4028, 0.6985], ["Ta", 0.739, 0.6836, 0.831], ["O", 0.3415, 0.3239, 0.547], ["O", 0.4813, 0.5805, 0.3323], ["Ta", 0.6515, 0.807, 0.4152], ["O", 0.8002, 0.1699, 0.5473], ["Ta", 0.0108, 0.2817, 0.7391], ["Ta", 0.3814, 0.4326, 0.4963], ["O", 0.5707, 0.8815, 0.8057], ["O", 0.0206, 0.7383, 0.3236], ["H", 0.236, 0.7098, 0.237], ["H", 0.808, 0.0504, 0.2371], ["H", 0.2599, 0.8426, 0.2228], ["H", 0.9751, 0.7117, 0.2092], ["H", 0.4527, 0.5118, 0.9032], ["H", 0.4808, 0.2761, 0.7796], ["H", 0.0865, 0.0478, 0.8811], ["H", 0.5505, 0.1617, 0.9054]]}, "definitions": "The barrier for holes is the channel's valence edge less the insulator's, and that for electrons is the insulator's conduction edge less the channel's. By our own rule, the glass's valence edge passes over one filled level for every 20 anions, which in oxides usually puts it 0.2 to 0.7 eV under the highest, and with nitrogen can put it further. Its conduction edge passes over up to as many empty levels that are spread over fewer than ten atoms.", "run_times": ["r²SCAN and HSE06 on the channel in our DFT code, 2 runs (3 to 12 atoms): 17 to 235 s each on 16 vCPUs (AMD EPYC, Intel Xeon).", "melt, quench and vibrations of the glass with PET-MAD, 6 runs (98 atoms): 900 to 1,981 s each on 4 vCPUs (AMD EPYC, Intel Xeon).", "r²SCAN relaxation of the glass in our DFT code, 6 runs (98 atoms): 135 to 507 s each on 16 vCPUs (AMD EPYC, Intel Xeon).", "levels of the glass in our DFT code, once with HSE06 and twice with dielectric-dependent PBE0, 6 runs (98 atoms): 205 to 414 s each on 16 vCPUs (AMD EPYC).", "melt and quench of the film with PET-MAD, 16 runs (145 atoms): 1,955 to 2,826 s each on 4 vCPUs (AMD EPYC).", "relaxation of the sheet on the film with PET-MAD and D3, 16 runs (181 atoms): 426 to 715 s each on 4 vCPUs (AMD EPYC).", "r²SCAN+rVV10 relaxation of the stack in our DFT code, 16 runs (181 atoms): 100 to 354 s each on 16 vCPUs (AMD EPYC, Intel Xeon)."]}